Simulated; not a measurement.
{"material": "amorphous Zn₇₆In₂₄ oxide", "nominal_atomic_percent": {"In": 11.32, "O": 52.83, "Zn": 35.85}, "how_its_cells_were_made": "The learned potential PET-MAD-S 1.6 cooled 6 melts of about 102 atoms (starting temperature 2500 to 3000 K) at 57 to 170 K/ps, with its pressure corrected to DFT's, to 45% of their starting temperature, and then to 300 K in a few ps. VASP, in r²SCAN+rVV10 without spin, then relaxed each glass's atoms and volume at 0 K. Springs kept the hot anions from pairing. So fast a quench leaves more disorder than a real glass has, and the composition may really crystallise or unmix.", "cell": "Number 2 of 6. One cell's values scatter about the glass's.", "atoms_in_the_cell": {"In": 12, "O": 55, "Zn": 37}, "structure": {"method": "A learned potential's quench, last relaxed in r²SCAN+rVV10 by our DFT code.", "cubic_cell_side_angstrom": 10.859, "positions_angstrom": {"In": [[1.93, 0.85, 0.15], [4.09, 3.48, 3.64], [0.59, 6.46, 0.3], [4.49, 0.08, 1.54], [7.29, 0.01, 7.15], [9.89, 9.26, 2.68], [8.15, 8.05, 5.38], [8.03, 4.38, 10.74], [9.29, 1.0, 4.9], [0.71, 3.6, 5.58], [1.35, 1.14, 3.4], [8.56, 7.43, 8.58]], "O": [[6.81, 4.88, 6.44], [2.35, 7.12, 8.8], [2.5, 7.38, 0.67], [0.84, 5.61, 4.89], [6.41, 3.21, 9.81], [10.46, 2.54, 4.1], [6.34, 0.14, 0.52], [3.0, 4.85, 2.34], [3.5, 10.23, 10.54], [2.35, 7.91, 3.58], [0.01, 8.39, 1.06], [2.62, 10.8, 4.82], [7.49, 1.05, 3.4], [5.0, 9.81, 3.24], [4.48, 5.13, 10.68], [3.32, 2.09, 9.94], [0.87, 2.18, 1.43], [10.16, 9.15, 8.77], [2.74, 0.52, 7.54], [8.49, 0.83, 8.73], [1.88, 3.69, 7.35], [7.88, 1.95, 6.27], [9.59, 0.1, 0.96], [4.72, 2.59, 5.66], [8.14, 10.12, 5.29], [4.75, 2.21, 1.83], [6.64, 7.03, 4.3], [2.35, 10.7, 1.98], [6.19, 3.86, 3.61], [10.04, 3.98, 7.06], [5.48, 7.46, 1.16], [7.29, 5.85, 9.32], [10.71, 10.65, 3.87], [5.88, 0.1, 8.74], [0.53, 1.17, 9.55], [8.89, 4.85, 4.14], [3.88, 5.19, 4.97], [7.29, 8.6, 7.32], [4.36, 5.23, 7.86], [1.45, 4.67, 10.27], [7.9, 5.73, 1.44], [5.06, 8.21, 9.16], [9.53, 3.36, 9.71], [10.74, 0.86, 6.56], [7.83, 8.98, 2.37], [10.34, 6.43, 9.35], [7.96, 8.55, 10.31], [10.83, 5.09, 1.81], [5.45, 10.5, 6.07], [2.25, 2.77, 4.31], [9.87, 7.74, 4.1], [9.36, 6.87, 6.65], [4.36, 7.85, 5.92], [8.4, 2.85, 1.35], [1.35, 8.49, 6.63]], "Zn": [[5.35, 8.82, 7.28], [3.95, 6.22, 1.37], [5.42, 6.12, 5.64], [6.58, 3.14, 5.46], [1.58, 3.96, 1.32], [10.01, 1.92, 0.19], [10.33, 5.98, 3.43], [1.36, 10.45, 6.27], [3.52, 9.11, 4.53], [3.32, 8.35, 10.05], [2.5, 6.05, 3.92], [6.72, 2.5, 2.33], [6.93, 1.36, 9.86], [8.75, 5.06, 6.09], [7.83, 0.05, 1.75], [3.9, 0.89, 5.95], [6.14, 4.56, 8.27], [1.85, 2.08, 8.35], [0.63, 7.87, 8.4], [9.58, 3.56, 2.72], [6.27, 9.5, 10.04], [4.05, 0.46, 8.94], [0.04, 4.53, 8.82], [5.98, 8.2, 2.89], [1.94, 8.76, 1.94], [3.03, 5.21, 9.28], [9.7, 9.51, 10.6], [9.04, 2.53, 7.87], [6.36, 10.69, 4.37], [0.25, 7.35, 5.61], [4.64, 3.21, 0.0], [7.63, 7.52, 1.02], [3.01, 7.33, 7.06], [7.27, 5.44, 3.25], [10.33, 0.13, 8.28], [3.65, 3.98, 6.57], [5.64, 6.59, 10.1]]}}, "density": {"method": "The volume that VASP's r²SCAN+rVV10 gave after the learned potential's quench.", "known_error": "It was 4% from the measured density (root mean square) in 45 oxide glasses and dense films.", "g_per_cm3": 6.07}, "thermal_conductivity": {"method": "Calculated by the harmonic theory of Allen and Feldman, in r²SCAN+rVV10 without spin, by our plane-wave PAW DFT code. That relaxed the cell's atoms again at its volume, to 0.003 eV/Å, and found its force constants by perturbation theory, at 500 eV and Γ. They were interpolated to 4×4×4 wavevectors, with the long-ranged forces of the Born charges. A mode's diffusivity sums its couplings to the others by the heat flux, and we gave that sum's delta function a Gaussian's standard deviation of 0.91 meV, which is four spacings of the lower half of the modes. The modes have Bose–Einstein statistics, and the structure is frozen at every temperature. Anharmonicity, the long free paths of sound waves, any electrons' heat and a film's interfaces are left out.", "known_error": "It usually reads low, and it failed its check on films. For about 55 bulk oxide glasses at room temperature, it gave a median 0.8 of the measured value, and 0.65 to 1.1 for eight in ten. About a quarter of those were measured as diffusivities, which we multiplied by our own heat capacities. For 19 oxide and nitride films the median was 0.8 too, but that range was 0.5 to 1.6, and it predicted the changes between one laboratory's films no better than assuming none. In–Zn and In–Ga–Zn oxides read 0.45 to 0.75, and no oxide of Hf or Zr could be checked. Other temperatures are nearly unchecked, and the cold values can be much lower still, as Si₃N₄'s was at 100 K.", "at_300_k_w_per_m_k": 0.796, "along_x_y_and_z_at_300_k_w_per_m_k": [0.781, 0.773, 0.835], "by_temperature_w_per_m_k": {"100 K": 0.484, "150 K": 0.614, "200 K": 0.7, "250 K": 0.758, "300 K": 0.796, "400 K": 0.842, "500 K": 0.867, "600 K": 0.881}}, "dielectric_response": {"method": "Perturbation theory in r²SCAN+rVV10 by our DFT code, on a shifted 2×2×2 mesh, with the ions' part from the harmonic modes at Γ. One soft mode can dominate that part in a cell.", "known_error": "These weren't themselves checked against measurements. In 356 oxide cells both constants were a median 2% above those of a method in VASP, whose static constant erred by about 25% against measured oxides. That one was 1.6 to 1.8 times too high for five of nine films with much La or Zr, and only 0.4 to 0.6 of the four highest measured constants, those of Nb₂O₅, SrTa₂O₆, LaLuO₃ and a bismuth borate.", "electronic_dielectric_constant": 4.51, "static_dielectric_constant": 13.1, "mean_born_charges_e": {"In": 3.19, "O": -2.11, "Zn": 2.1}}, "notes_on_the_results": {"remarks": ["1 of the 6 melts showed Bragg peaks at first, and ended amorphous only when cooled again, faster."]}, "run_times": ["r²SCAN+rVV10 relaxation, perturbation theory with a field and Allen–Feldman sums in our DFT code (104 atoms): 468 s on 16 vCPUs (AMD EPYC)."]}